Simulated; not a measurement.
{"material": "P6₃/mmc La(0001) on Pm-3m NiAl(110)", "family": "joints between two conductors", "design": {"substrate": "NiAl", "film": "La", "fit": 1}, "method": "One abrupt interface between two stoichiometric slabs in vacuum, at 0 K, with the film strained to the substrate. Indices are on the axes of each space group's standard setting. Each crystal was relaxed beforehand in r²SCAN+rVV10 in VASP. The learned potential PET-MAD ranked its faces and endings, and with D3 chose the arrangement, and but for magnetic metals and some other magnets set the film's thinning and inner displacements and each slab's far face, which DFT holds as they are. r²SCAN+rVV10 in our DFT code (PAW, 480 eV, dipole correction) relaxed up to 6 Å on each side of the interface, and the same atoms of each slab alone, for up to three pairs of endings. The values are those of the pair with the highest work of separation less the cost of its two cuts, which is the potential's less what the bare slabs gain in DFT.", "check_against_measurements": {"summary": "The works were compared with published values for 30 pairs. The 6 pairs of solid elements, whose values rest on estimated surface energies, were 0.27 J/m² off (root mean square), but the 24 of a metal on a carbide, nitride or boride, mostly measured as liquid drops and then raised by 28% (the median by which the solid metals' calculated surface energies exceed their liquids' measured surface tensions), were 1.3 J/m² too high on average, and their differences hardly beat predicting none (1.15 against 1.26 J/m²). The work functions of 41 faces, nearly all of elements, were 0.31 eV off, and 0.11 eV too low on average. Works between other compounds, and the distance, are unchecked. About a fifth of the library was added after this comparison: most of its magnets, ordered alloys and semimetals, every crystal of over 24 atoms, and those with Pr, Nd or a noble gas.", "properties": {"work of separation": {"bar": "missed, with an error in a change of 1.18 J/m², against a bar of 0.45 and 1.44 for predicting no change", "least_change_taken_as_resolved": "1.45 J/m²"}, "contact potential": {"bar": "missed, with an error in a change of 0.41 eV, against a bar of 0.30 and 0.82 for predicting no change", "least_change_taken_as_resolved": "0.45 eV"}}}, "warnings": ["Nothing tests how far the two crystals would react in time, or whether this interface could be grown. Other faces, endings or oxygen contents can give very different values."], "caution": "Some of these results are doubtful; see the notes after them.", "substrate": {"formula": "NiAl", "space_group": "Pm-3m", "lattice_lengths_A": [2.857, 2.857, 2.857], "face": "(110)", "cells_in_the_ending": 1, "outer_planes_before_relaxing": "NiAl, NiAl at 2.0 Å", "on_the_relaxed_bare_face": "each element's outermost atom lies at a depth of 0.0 Å for Al and 0.2 Å for Ni", "bare_work_function_eV": 4.91}, "film": {"formula": "La", "space_group": "P6_3/mmc", "lattice_lengths_A": [3.75, 3.75, 11.956], "face": "(0001)", "cells_in_the_ending": 1, "outer_planes_before_relaxing": "La, La at 3.0 Å", "note": "The lattice lengths are the unstrained crystal's, and the bare levels the strained film's.", "bare_work_function_eV": 3.38}, "fit": "13 cells of La(0001) on 14 of NiAl(110), with [5-4-10] along [1-11], in 161.6 Å² and 220 atoms; the film is strained by +2.5% and −0.4% in the plane and −1.2% along its normal", "values": {"work_of_separation_J_per_m2": 2.58, "shortest_distance_across_A": 2.77, "contact_potential_eV": -1.52}, "standard_errors": {}, "definitions": {"work_of_separation_J_per_m2": "The energy to part the interface into two relaxed slabs, with the film still strained.", "shortest_distance_across_A": "The shortest distance between an atom of the substrate and one of the film.", "contact_potential_eV": "The film's work function less the substrate's, on the bare faces that join."}, "search": ["the learned potential PET-MAD, with D3's dispersion, relaxed 32 placings, and has a work of separation of 2.47 J/m² for this one", "NiAl ends, before relaxing and in one cell of its face, in NiAl, NiAl at 2.0 Å", "La ends, before relaxing and in one cell of its face, in La, La at 3.0 Å"], "other_endings": [], "bonding": "shortest distance across 2.77 Å (La–Ni, the film's atom first); contacts within 1.17 times their covalent radii and 0.7 Å of both atoms' shortest: La–Ni 11.8 per nm² at 2.77–3.67 Å, La–Al 14.2 per nm² at 2.99–3.65 Å", "structure": {"cell_A": [[5.714, 8.082, 0.0], [-11.429, 12.122, 0.0], [0.0, 0.0, 34.56]], "symbols": "Ni Al Ni Al Ni Al Ni Al Ni Al Ni Al Ni Al Ni Al Ni Al Ni Al Ni Al Ni Al Ni Al Ni Al Ni Al Ni Al Ni Al Ni Al Ni Al Ni Al Ni Al Ni Al Ni Al Ni Al Ni Al Ni Al Ni Al Ni Al Ni Al Ni Al Ni Al Ni Al Ni Al Ni Al Ni Al Ni Al Ni Al Ni Al Ni Al Ni Al Ni Al Ni Al Ni Al Ni Al Ni Al Ni Al Ni Al Ni Al Ni Al Ni Al Ni Al Ni Al Ni Al Ni Al Ni Al Ni Al Ni Al Ni Al Ni Al Ni Al Ni Al Ni Al Ni Al Ni Al Ni Al Ni Al Ni Al Ni Al Ni Al Ni Al Ni Al Ni Al Ni Al Ni Al Ni Al Ni Al Ni Al Ni Al Ni Al Ni Al Ni Al Ni Al Ni Al Ni Al La La La La La La La La La La La La La La La La La La La La La La La La La La La La La La La La La La La La La La La La La La La La La La La La La La La La", "substrate_atoms": 168, "positions_from_the_learned_potential_A": [[-8.57, 14.14, 6.79], [-7.14, 12.13, 6.65], [-8.57, 12.12, 8.77], [-7.14, 14.14, 8.72], [-8.57, 14.14, 10.74], [-7.14, 12.12, 10.75], [-8.58, 12.13, 12.75], [-7.14, 14.15, 12.73], [-8.57, 14.16, 14.7], [-7.14, 12.12, 14.76], [-8.53, 12.1, 16.86], [-7.12, 14.16, 16.61], [-5.71, 10.1, 6.79], [-4.29, 8.09, 6.65], [-5.72, 8.08, 8.77], [-4.29, 10.1, 8.72], [-5.71, 10.1, 10.74], [-4.29, 8.08, 10.75], [-5.72, 8.07, 12.76], [-4.28, 10.09, 12.74], [-5.71, 10.09, 14.7], [-4.32, 8.06, 14.79], [-5.78, 8.08, 16.85], [-4.38, 10.09, 16.81], [-5.71, 14.14, 6.79], [-4.29, 12.13, 6.65], [-5.72, 12.12, 8.77], [-4.29, 14.14, 8.72], [-5.71, 14.14, 10.74], [-4.29, 12.12, 10.75], [-5.71, 12.11, 12.75], [-4.28, 14.14, 12.73], [-5.69, 14.15, 14.69], [-4.32, 12.1, 14.8], [-5.77, 12.14, 16.86], [-4.34, 14.14, 16.78], [-5.71, 18.19, 6.79], [-4.29, 16.17, 6.65], [-5.72, 16.16, 8.77], [-4.29, 18.18, 8.72], [-5.71, 18.18, 10.74], [-4.29, 16.16, 10.75], [-5.71, 16.16, 12.76], [-4.29, 18.19, 12.73], [-5.69, 18.2, 14.73], [-4.29, 16.16, 14.83], [-5.73, 16.2, 16.89], [-4.24, 18.18, 16.78], [-2.86, 6.06, 6.79], [-1.43, 4.04, 6.65], [-2.86, 4.04, 8.77], [-1.43, 6.06, 8.72], [-2.86, 6.06, 10.74], [-1.43, 4.04, 10.75], [-2.86, 4.05, 12.77], [-1.43, 6.06, 12.76], [-2.88, 6.05, 14.78], [-1.42, 4.05, 14.76], [-2.84, 4.02, 16.72], [-1.43, 6.06, 16.82], [-2.86, 10.1, 6.79], [-1.43, 8.09, 6.65], [-2.86, 8.08, 8.77], [-1.43, 10.1, 8.72], [-2.86, 10.1, 10.74], [-1.43, 8.08, 10.75], [-2.86, 8.08, 12.76], [-1.43, 10.09, 12.76], [-2.88, 10.08, 14.76], [-1.43, 8.07, 14.76], [-2.86, 8.04, 16.71], [-1.5, 10.06, 16.81], [-2.86, 14.14, 6.79], [-1.43, 12.13, 6.65], [-2.86, 12.12, 8.77], [-1.43, 14.14, 8.72], [-2.86, 14.14, 10.74], [-1.43, 12.12, 10.75], [-2.86, 12.11, 12.76], [-1.43, 14.13, 12.75], [-2.89, 14.12, 14.73], [-1.44, 12.1, 14.78], [-2.88, 12.07, 16.77], [-1.51, 14.09, 16.73], [-8.57, 10.1, 6.79], [-7.14, 8.09, 6.65], [-2.86, 16.16, 8.77], [-7.14, 10.1, 8.72], [-8.57, 10.1, 10.74], [-7.14, 8.08, 10.75], [-2.87, 16.16, 12.76], [-7.15, 10.1, 12.73], [-8.6, 10.1, 14.69], [-7.16, 8.06, 14.78], [-2.85, 16.13, 16.88], [-7.17, 10.08, 16.6], [0.0, 2.02, 6.79], [-10.0, 12.13, 6.65], [5.71, 8.08, 8.77], [1.43, 2.02, 8.72], [0.0, 2.02, 10.74], [-10.0, 12.12, 10.75], [0.01, 0.01, 12.76], [1.43, 2.03, 12.74], [0.03, 2.05, 14.76], [-9.97, 12.14, 14.8], [0.03, 0.06, 16.78], [-9.91, 14.14, 16.81], [0.0, 6.06, 6.79], [1.43, 4.04, 6.65], [-0.0, 4.04, 8.77], [1.43, 6.06, 8.72], [0.0, 6.06, 10.74], [1.43, 4.04, 10.75], [0.01, 4.05, 12.76], [1.44, 6.07, 12.76], [0.03, 6.08, 14.78], [1.47, 4.06, 14.8], [0.02, 4.09, 16.73], [1.49, 6.07, 16.86], [0.0, 10.1, 6.79], [1.43, 8.09, 6.65], [-0.0, 8.08, 8.77], [1.43, 10.1, 8.72], [0.0, 10.1, 10.74], [1.43, 8.08, 10.75], [0.01, 8.07, 12.76], [1.43, 10.1, 12.76], [-0.0, 10.1, 14.78], [1.44, 8.09, 14.79], [-0.0, 8.11, 16.76], [1.43, 10.11, 16.87], [-5.71, 6.06, 6.79], [1.43, 12.13, 6.65], [-0.0, 12.12, 8.77], [-4.29, 6.06, 8.72], [-5.71, 6.06, 10.74], [1.43, 12.12, 10.75], [-0.01, 12.11, 12.77], [-4.29, 6.06, 12.76], [-0.02, 14.13, 14.76], [1.4, 12.12, 14.79], [-0.03, 12.13, 16.82], [-4.34, 6.07, 16.85], [2.86, 6.06, 6.79], [-7.14, 16.17, 6.65], [2.86, 4.04, 8.77], [4.28, 6.06, 8.72], [2.86, 6.06, 10.74], [-7.14, 16.16, 10.75], [2.86, 4.06, 12.76], [4.29, 6.07, 12.75], [2.88, 6.08, 14.76], [-7.12, 16.19, 14.78], [-8.52, 16.16, 16.85], [-7.07, 18.25, 16.73], [2.86, 10.1, 6.79], [4.29, 8.09, 6.65], [2.86, 8.08, 8.77], [-1.43, 2.02, 8.72], [2.86, 10.1, 10.74], [4.29, 8.08, 10.75], [2.86, 8.1, 12.76], [-1.43, 2.03, 12.76], [2.86, 10.11, 14.78], [4.31, 8.11, 14.77], [2.89, 8.08, 16.78], [-1.36, 2.07, 16.8], [1.4, 10.03, 27.91], [0.55, 8.07, 25.16], [-2.09, 11.46, 22.15], [-0.3, 11.16, 19.51], [-4.75, 5.68, 27.91], [0.11, 11.8, 25.16], [-2.53, 15.18, 22.15], [-0.66, 14.84, 19.56], [-1.67, 7.85, 27.91], [-2.53, 5.9, 25.16], [-5.14, 9.29, 22.23], [-3.33, 8.44, 19.38], [-2.55, 15.31, 27.91], [-3.41, 13.36, 25.16], [-6.03, 16.71, 22.13], [-4.28, 16.12, 19.45], [-5.19, 9.41, 27.91], [-6.05, 7.45, 25.16], [-8.67, 10.82, 22.14], [-6.91, 10.29, 19.52], [-2.11, 11.58, 27.91], [-2.97, 9.63, 25.16], [-5.59, 13.0, 22.12], [-3.74, 12.26, 19.4], [-8.71, 10.96, 27.91], [-3.85, 17.09, 25.16], [4.95, 8.31, 22.11], [-10.53, 11.89, 19.41], [-5.63, 13.14, 27.91], [-6.49, 11.18, 25.16], [-9.1, 14.54, 22.18], [-7.35, 13.82, 19.53], [4.92, 8.47, 27.91], [4.06, 6.52, 25.16], [1.46, 9.88, 22.32], [3.17, 8.91, 19.45], [-9.15, 14.69, 27.91], [-10.0, 12.73, 25.16], [-1.19, 3.97, 22.14], [0.46, 3.59, 19.39], [-6.07, 16.87, 27.91], [-6.93, 14.91, 25.16], [1.88, 6.14, 22.26], [3.54, 5.24, 19.55], [-1.23, 4.12, 27.91], [3.62, 10.25, 25.16], [-4.68, 5.55, 22.31], [-2.94, 4.62, 19.38], [1.84, 6.3, 27.91], [0.99, 4.34, 25.16], [-1.64, 7.72, 22.17], [0.04, 7.4, 19.44]], "relaxed_positions_A": [[-8.57, 14.14, 6.79], [-7.14, 12.13, 6.65], [-8.57, 12.12, 8.77], [-7.14, 14.14, 8.72], [-8.57, 14.14, 10.74], [-7.14, 12.12, 10.75], [-8.57, 12.14, 12.77], [-7.14, 14.15, 12.75], [-8.55, 14.17, 14.75], [-7.13, 12.13, 14.8], [-8.5, 12.12, 16.88], [-7.08, 14.19, 16.69], [-5.71, 10.1, 6.79], [-4.29, 8.09, 6.65], [-5.72, 8.08, 8.77], [-4.29, 10.1, 8.72], [-5.71, 10.1, 10.74], [-4.29, 8.08, 10.75], [-5.72, 8.05, 12.77], [-4.29, 10.08, 12.75], [-5.72, 10.07, 14.73], [-4.34, 8.04, 14.82], [-5.8, 8.05, 16.88], [-4.38, 10.07, 16.83], [-5.71, 14.14, 6.79], [-4.29, 12.13, 6.65], [-5.72, 12.12, 8.77], [-4.29, 14.14, 8.72], [-5.71, 14.14, 10.74], [-4.29, 12.12, 10.75], [-5.71, 12.11, 12.76], [-4.29, 14.14, 12.74], [-5.69, 14.15, 14.72], [-4.31, 12.09, 14.82], [-5.75, 12.13, 16.89], [-4.3, 14.12, 16.78], [-5.71, 18.19, 6.79], [-4.29, 16.17, 6.65], [-5.72, 16.16, 8.77], [-4.29, 18.18, 8.72], [-5.71, 18.18, 10.74], [-4.29, 16.16, 10.75], [-5.7, 16.17, 12.76], [-4.28, 18.19, 12.74], [-5.67, 18.22, 14.75], [-4.27, 16.17, 14.82], [-5.69, 16.21, 16.84], [-4.21, 18.19, 16.78], [-2.86, 6.06, 6.79], [-1.43, 4.04, 6.65], [-2.86, 4.04, 8.77], [-1.43, 6.06, 8.72], [-2.86, 6.06, 10.74], [-1.43, 4.04, 10.75], [-2.87, 4.03, 12.79], [-1.43, 6.05, 12.78], [-2.9, 6.02, 14.81], [-1.42, 4.04, 14.8], [-2.89, 4.0, 16.75], [-1.46, 6.03, 16.84], [-2.86, 10.1, 6.79], [-1.43, 8.09, 6.65], [-2.86, 8.08, 8.77], [-1.43, 10.1, 8.72], [-2.86, 10.1, 10.74], [-1.43, 8.08, 10.75], [-2.87, 8.06, 12.78], [-1.44, 10.08, 12.77], [-2.91, 10.05, 14.77], [-1.45, 8.05, 14.79], [-2.91, 8.0, 16.76], [-1.52, 10.02, 16.8], [-2.86, 14.14, 6.79], [-1.43, 12.13, 6.65], [-2.86, 12.12, 8.77], [-1.43, 14.14, 8.72], [-2.86, 14.14, 10.74], [-1.43, 12.12, 10.75], [-2.87, 12.1, 12.77], [-1.43, 14.12, 12.75], [-2.89, 14.11, 14.72], [-1.46, 12.07, 14.79], [-2.88, 12.05, 16.82], [-1.51, 14.07, 16.7], [-8.57, 10.1, 6.79], [-7.14, 8.09, 6.65], [-2.86, 16.16, 8.77], [-7.14, 10.1, 8.72], [-8.57, 10.1, 10.74], [-7.14, 8.08, 10.75], [-2.86, 16.16, 12.76], [-7.14, 10.1, 12.74], [-8.57, 10.11, 14.71], [-7.16, 8.05, 14.79], [-2.84, 16.12, 16.88], [-7.16, 10.09, 16.66], [0.0, 2.02, 6.79], [-10.0, 12.13, 6.65], [5.71, 8.08, 8.77], [1.43, 2.02, 8.72], [0.0, 2.02, 10.74], [-10.0, 12.12, 10.75], [0.02, 0.01, 12.77], [1.43, 2.03, 12.76], [0.04, 2.05, 14.8], [-9.96, 12.15, 14.82], [0.04, 0.07, 16.79], [-9.9, 14.15, 16.83], [0.0, 6.06, 6.79], [1.43, 4.04, 6.65], [-0.0, 4.04, 8.77], [1.43, 6.06, 8.72], [0.0, 6.06, 10.74], [1.43, 4.04, 10.75], [0.01, 4.04, 12.78], [1.43, 6.07, 12.77], [0.01, 6.07, 14.81], [1.46, 4.06, 14.81], [0.03, 4.08, 16.79], [1.49, 6.06, 16.85], [0.0, 10.1, 6.79], [1.43, 8.09, 6.65], [-0.0, 8.08, 8.77], [1.43, 10.1, 8.72], [0.0, 10.1, 10.74], [1.43, 8.08, 10.75], [-0.0, 8.06, 12.79], [1.42, 10.09, 12.78], [-0.02, 10.08, 14.8], [1.43, 8.08, 14.81], [-0.02, 8.07, 16.8], [1.41, 10.08, 16.87], [-5.71, 6.06, 6.79], [1.43, 12.13, 6.65], [-0.0, 12.12, 8.77], [-4.29, 6.06, 8.72], [-5.71, 6.06, 10.74], [1.43, 12.12, 10.75], [-0.01, 12.09, 12.78], [-4.29, 6.04, 12.77], [-0.03, 14.1, 14.76], [1.39, 12.09, 14.81], [-0.07, 12.08, 16.84], [-4.38, 6.03, 16.87], [2.86, 6.06, 6.79], [-7.14, 16.17, 6.65], [2.86, 4.04, 8.77], [4.28, 6.06, 8.72], [2.86, 6.06, 10.74], [-7.14, 16.16, 10.75], [2.87, 4.07, 12.78], [4.29, 6.08, 12.76], [2.89, 6.08, 14.79], [-7.11, 16.2, 14.79], [-8.5, 16.18, 16.82], [-7.05, 18.26, 16.78], [2.86, 10.1, 6.79], [4.29, 8.09, 6.65], [2.86, 8.08, 8.77], [-1.43, 2.02, 8.72], [2.86, 10.1, 10.74], [4.29, 8.08, 10.75], [2.86, 8.1, 12.79], [-1.42, 2.03, 12.78], [2.85, 10.09, 14.81], [4.32, 8.11, 14.79], [2.89, 8.08, 16.77], [-1.38, 2.06, 16.83], [1.35, 10.66, 28.18], [0.5, 8.71, 25.43], [-2.05, 11.95, 22.36], [-0.39, 10.98, 19.54], [-4.8, 6.31, 28.18], [0.06, 12.44, 25.43], [-2.52, 15.65, 22.4], [-0.84, 14.66, 19.59], [-1.72, 8.49, 28.18], [-2.58, 6.53, 25.43], [-5.05, 9.69, 22.4], [-3.44, 8.39, 19.46], [-2.6, 15.95, 28.18], [-3.46, 13.99, 25.43], [-5.98, 17.21, 22.31], [-4.46, 16.02, 19.48], [-5.24, 10.04, 28.18], [-6.1, 8.09, 25.43], [-8.69, 11.25, 22.48], [-7.05, 10.09, 19.65], [-2.16, 12.22, 28.18], [-3.02, 10.26, 25.43], [-5.53, 13.47, 22.33], [-3.91, 12.21, 19.48], [-8.76, 11.6, 28.18], [-3.9, 17.72, 25.43], [5.05, 8.87, 22.35], [-10.64, 11.69, 19.48], [-5.68, 13.77, 28.18], [-6.54, 11.82, 25.43], [-9.12, 14.96, 22.45], [-7.58, 13.55, 19.59], [4.87, 9.11, 28.18], [4.01, 7.15, 25.43], [1.51, 10.24, 22.39], [3.08, 8.82, 19.47], [-9.2, 15.33, 28.18], [-10.05, 13.37, 25.43], [-1.14, 4.52, 22.33], [0.36, 3.34, 19.49], [-6.12, 17.5, 28.18], [-6.98, 15.55, 25.43], [1.92, 6.53, 22.4], [3.42, 5.05, 19.51], [-1.28, 4.76, 28.18], [3.57, 10.88, 25.43], [-4.62, 5.92, 22.43], [-3.02, 4.57, 19.46], [1.79, 6.94, 28.18], [0.94, 4.98, 25.43], [-1.62, 8.27, 22.34], [-0.02, 7.17, 19.5]], "largest_force_eV_per_A": 0.111}, "notes_on_the_results": {"warnings": ["The joined cell has rearranged, moving an atom of La in La by 2.5 Å, and another search could end elsewhere.", "Alone, the slab of La has rearranged, moving an atom of La by 2.0 Å, much as in the joined cell. Its bare levels are that slab's, and the work is measured against it.", "In the joined cell, through much of the slab of La, some distances between neighbours have changed by about 0.3 Å beyond any strain, so it may no longer have the structure that is named.", "Relaxation hadn't settled in the joined cell (0.11 eV/Å)."]}, "run_times": ["structure search with the learned potential PET-MAD and D3 (220 atoms): 379 s on 16 vCPUs (AMD EPYC).", "r²SCAN+rVV10 relaxation of a slab in our DFT code (220 atoms): 4,128 s on 16 vCPUs (AMD EPYC).", "r²SCAN+rVV10 relaxation of a slab in our DFT code, 3 runs (52 to 220 atoms): 314 to 4,640 s each on 16 vCPUs (AMD EPYC).", "r²SCAN+rVV10 single point of a slab in our DFT code (220 atoms): 781 s on 60 vCPUs (AMD EPYC).", "r²SCAN+rVV10 relaxation of a slab in our DFT code (168 atoms): 183 s on 16 vCPUs (AMD EPYC).", "r²SCAN+rVV10 single point of a slab in our DFT code (168 atoms): 135 s on 16 vCPUs (Intel Xeon).", "r²SCAN+rVV10 single point of a slab in our DFT code (52 atoms): 248 s on 16 vCPUs (Intel Xeon).", "a step, with no result as it stopped with an error, 2 runs: 796 to 828 s each on 16 vCPUs (AMD EPYC)."]}